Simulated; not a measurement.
{"formula": "Mg5Sn2Si2", "space_group": "Cmce", "property": "band gap", "method": {"name": "HSE06, without phonons or spin–orbit coupling, but for the values that name the coupling", "program": "dft", "known_error": "In our tests HSE06 closed several narrow gaps, of up to 0.3 eV, and an optical one of 0.75 eV. A zero can also be false where the real crystal has a lower symmetry."}, "structure": {"cell": {"a": 16.226, "b": 6.849, "c": 6.873}, "sites": [["Mg", "4a", 0, 0, 0], ["Mg", "16g", 0.121, 0.1797, 0.3198], ["Sn", "8d", 0.2335, 0, 0], ["Si", "8f", 0, 0.1217, 0.6221]], "relaxed_in": "r²SCAN", "starting_structure": "a calculated one from the Alexandria database"}, "values": {"band_gap_eV": 0.0, "band_gap_with_spin_orbit_eV": 0.0}, "ground_state": {"method": "r²SCAN", "program": "dft", "energy_above_hull_meV_per_atom": 102, "band_gap_eV": 0.0, "band_gap_with_spin_orbit_eV": 0.0, "magnetic_order": "none"}, "notes_on_the_results": {"notes": ["When HSE06 is made self-consistent with spin–orbit coupling, there is still no gap."]}, "run_times": {"this_property": ["HSE06 single point with band energies (18 atoms, 36 k-points, bands at 10 k-points): 25 s on 16 vCPUs (AMD EPYC).", "r²SCAN+SOC single point with band energies (18 atoms, 72 k-points, with a search for the band edges over many further k-points): 36 s on 16 vCPUs (AMD EPYC).", "HSE06+SOC single point with band energies (18 atoms, 36 k-points, bands at 3 k-points): 4.0 min on 32 vCPUs (Intel Xeon).", "Together these used 2.4 vCPU-hours."]}}